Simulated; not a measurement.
{"formula": "Ag5BiS4", "space_group": "Pmmn", "property": "band gap", "method": {"name": "HSE06, without phonons or spin–orbit coupling, but for the values that name the coupling", "program": "dft", "known_error": "In our tests on 80 compounds of Cu or Ag, HSE06 missed the measured gap by 0.35 eV on average, and was usually too narrow."}, "notes": ["The change that spin–orbit coupling makes to the gap is from HSE06 made self-consistent with it.", "Coordinates of k are in the reciprocal axes of the conventional cell.", "The remaining notes are on the crystal's structure and ground state.", "The ground state's band edges weren't searched for again with spin–orbit coupling, so its gap with that may be too wide. The ground state's two gaps alone don't show whether spin–orbit coupling has inverted the bands."], "caution": "The crystal's structure or ground state is in some doubt; see the notes after the results.", "structure": {"origin_choice": 2, "cell": {"a": 8.278, "b": 9.642, "c": 5.433}, "sites": [["Ag", "2a", 0.25, 0.25, 0.2425], ["Ag", "8g", 0.0666, 0.5402, 0.2577], ["Bi", "2b", 0.25, 0.75, 0.8455], ["S", "4e", 0.25, 0.0418, 0.9114], ["S", "4f", 0.5192, 0.25, 0.4769]], "relaxed_in": "r²SCAN", "starting_structure": "a calculated one from the Alexandria database"}, "values": {"band_gap_eV": 0.77, "gap_type": "indirect", "valence_top_at": "zone-boundary point k = (0, 0, 0.5)", "conduction_bottom_at": "Γ", "least_direct_gap_eV": 1.05, "least_direct_gap_at": "Γ", "band_gap_with_spin_orbit_eV": 0.75, "least_direct_gap_with_spin_orbit_eV": 1.02}, "ground_state": {"method": "r²SCAN", "program": "dft", "energy_above_hull_meV_per_atom": 60, "band_gap_eV": 0.25, "band_gap_with_spin_orbit_eV": 0.23, "magnetic_order": "none"}, "notes_on_the_results": {"notes": ["The remaining notes are on the crystal's structure and ground state.", "Another structure of this formula, one built by analogy in space group Cmc2_1, lies 42 meV per atom below the crystal."]}, "run_times": {"this_property": ["HSE06 single point with band energies (20 atoms, 54 k-points, bands at 3 k-points): 37 s on 32 vCPUs (AMD EPYC).", "HSE06 single point with band energies (20 atoms, 12 k-points, bands at 3 k-points): 31 s on 16 vCPUs (AMD EPYC).", "HSE06 single point (20 atoms, 54 k-points): 40 s on 32 vCPUs (AMD EPYC).", "HSE06 single point, 3 runs (20 atoms): from 22 s (12 k-points) to 30 s (24 k-points) on 16 vCPUs (AMD EPYC), summing to 81 s.", "HSE06+SOC single point (20 atoms, 24 k-points): 2.1 min on 32 vCPUs (AMD EPYC).", "Together these used 2.3 vCPU-hours."]}}